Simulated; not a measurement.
{"formula": "ZrRhGe2", "space_group": "Pbam", "property": "orbital make-up of the electronic states", "method": {"name": "r²SCAN, with Löwdin's projections of the states", "program": "our DFT code", "known_error": "In our tests on 61 crystals, our DFT code and VASP agreed within 0.05 eV on a centre and 1 point on a share nine times in ten, but another choice of orbitals often changes a share by 10 to 60% of itself, and typically moves a centre by 0.1 eV, or by 0.3 for an early metal's d and 0.7 for a metal's p."}, "notes": ["Our DFT code projects the states on free atoms' orbitals, made orthogonal by Löwdin's method, and our own script averages over energy, so counts and shares are approximate.", "A shell's centre is the mean energy of the middle 80% of its filled states, over all its element's atoms, and its marks are the means around their 10% and 90% points. Its count includes its share of the bonds, so a formally empty shell has one too.", "Energies are from the Fermi level, and states are counted down to −12 eV, or −17 for Zr 4d, Ge 4s and Ge 4p. A shell may have gaps between its marks, so its centre is a mean and needn't be a level. Weight in a distant band can pull a mark far out, and the centre too.", "Densities of states are of both spins, and are converged to about 5%, except beside narrow peaks and in dips. Those at the Fermi level are averaged over about 0.1 eV, so beside a steep edge they take in its tail.", "The rest of the states lies in shells that aren't named, such as most elements' outer s, or in no orbital, as between the atoms. Most metals' empty p shells aren't projected on, so their neighbours' counts and shares take in part of that weight."], "values": {"filled_shells": {"Zr 4d": {"electrons_per_atom": 3.1, "centre_eV": -2.56, "lower_mark_eV": -7.1, "upper_mark_eV": -0.4}, "Rh 4d": {"electrons_per_atom": 8.3, "centre_eV": -3.27, "lower_mark_eV": -5.5, "upper_mark_eV": -1.2}, "Ge 4s": {"electrons_per_atom": 1.4, "centre_eV": -9.28, "lower_mark_eV": -11.5, "upper_mark_eV": -4.6}, "Ge 4p": {"electrons_per_atom": 2.8, "centre_eV": -3.81, "lower_mark_eV": -7.5, "upper_mark_eV": -1.2}}, "states_at_the_fermi_level_per_eV_per_atom": 0.59, "mean_states_per_eV_per_atom_in_ranges_from_the_fermi_level": {"−1.5 to 0 eV": 0.5, "−0.3 to 0 eV": 0.58, "0 to 0.3 eV": 0.47, "0 to 1.5 eV": 0.44}, "shares_at_the_fermi_level_percent": {"Zr 4d": 40, "Rh 4d": 31, "Ge 4p": 22, "Ge 4s": 4, "the rest": 4}, "states_at_the_fermi_level_per_eV_per_atom_of_its_element": {"Zr 4d": 0.95, "Rh 4d": 0.73, "Ge 4s": 0.049, "Ge 4p": 0.26}}, "structure": {"cell": {"a": 9.361, "b": 10.536, "c": 8.011}, "sites": [["Zr", "4g", 0.1632, 0.1818, 0], ["Zr", "8i", 0.1708, 0.4522, 0.2456], ["Rh", "4e", 0, 0, 0.2486], ["Rh", "8i", 0.0963, 0.7461, 0.2527], ["Ge", "4g", 0.0409, 0.6144, 0], ["Ge", "4g", 0.1319, 0.8984, 0], ["Ge", "4h", 0.0432, 0.6121, 0.5], ["Ge", "4h", 0.1348, 0.9041, 0.5], ["Ge", "8i", 0.1565, 0.1824, 0.3484]], "relaxed_in": "r²SCAN", "starting_structure": "a measured one from the Crystallography Open Database"}, "ground_state": {"method": "r²SCAN", "program": "our DFT code", "energy_above_hull_meV_per_atom": 8, "magnetic_order": "none"}, "notes_on_the_results": {"notes": ["Within 1.5 eV of the Fermi level the density of states, per eV and atom and averaged over about 0.1 eV, is highest (0.66) at −1.45 eV. Within 1.5 eV of the Fermi level it is lowest (0.32) at +1.45 eV."]}, "run_times": {"this_property": ["Our DFT code, r²SCAN single point with density of states (48 atoms, 80 k-points, 392-point k-mesh for the density of states): 10 min on 16 vCPUs (Intel Xeon)."]}}